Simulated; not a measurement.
{"material": "amorphous Ta₇₅Ba₁₇Hf₈ oxide", "family": "optical oxide films and glasses", "design": {"base": "Ta", "second": "Hf", "second_percent": 8, "third": "Ba", "third_percent": 17, "fourth": null, "fourth_percent": 0}, "nominal_atomic_percent": {"Ba": 5.3, "Hf": 2.5, "O": 68.8, "Ta": 23.4}, "method": "One cell of this glass, which learned potentials quenched from the melt and DFT then relaxed. One cell's values scatter about the glass's. Springs kept the hot anions from pairing. So fast a quench leaves more disorder than a real glass has, and the composition may really crystallise or unmix. VASP then calculated the cells in r²SCAN+rVV10 at one k-point, without spin. A cell counts as relaxed if no force is over 0.15 eV/Å. A learned potential proposes how the ions follow a strain or a field, and directions in which it slides are pinned. That can leave one cell's modulus a fifth too high. The moduli are Voigt's averages, an upper bound. Neighbours are counted within 1.32 times the cation's usual distance to its three nearest anions, and their means are over the cations. The mean bond length averages each kind of bond's median. The formation energy is from the elements' crystals and molecules, whose runs had their own cutoff and k-meshes, with no correction. The electrons' responses are plain r²SCAN's. The spectrum is of independent electrons on a finer mesh, with the empty bands raised by HSE06's shift. Tauc's line is fitted where α is 30,000 to 200,000 per cm, and no gap is given where it ends well below the cells' lowest transitions. The index is at 633 nm, from ε∞ in a finite field, with that spectrum's dispersion.", "check_against_measurements": {"summary": "Against measurements on dense films and bulk glasses of oxides and oxynitrides, this method's mean error, and its root-mean-square error in a change, were: density 1% low and 5% (45 cases); Young's modulus 18% low and 21% (29 cases); index 1% high and 3% (34 cases); dielectric constant κ 3% low and 37% (76 cases); Tauc gap 13% low and 23% (31 cases, and 1 with no value). Over amorphous materials of all sorts, they were 1% high and 2% for 50 bond lengths, and 1% high and 13% for 53 coordination numbers. No formation energy or thermal conductivity was compared.", "properties": {"density": {"bar": "met", "least_change_taken_as_resolved": "12%"}, "Young's modulus": {"bar": "missed, with an error in a change of 21% (23% among films), against a bar of 11% and 64% for predicting no change", "least_change_taken_as_resolved": "26%"}, "refractive index": {"bar": "missed, with an error in a change of 4.1% among films, against a bar of 3.5% and 19% for predicting no change", "least_change_taken_as_resolved": "7%"}, "dielectric constant κ": {"bar": "missed, with an error in a change of 37% (45% among films), against a bar of 15% and 90% for predicting no change", "least_change_taken_as_resolved": "57%"}, "Tauc gap": {"bar": "missed, with an error in a change of 23%, against a bar of 9% and 39% for predicting no change", "least_change_taken_as_resolved": "26%"}, "mean bond length": {"bar": "missed, with an error in a change of 2.7% among films, against a bar of 2% and 22% for predicting no change", "least_change_taken_as_resolved": "4%"}, "mean coordination number": {"bar": "missed, with an error in a change of 13% (15% among films), against a bar of 10% and 69% for predicting no change", "least_change_taken_as_resolved": "17%"}}}, "atoms_in_the_cell": {"Ba": 5, "Hf": 3, "O": 71, "Ta": 24}, "density_g_per_cm3": 7.466, "youngs_modulus_gpa": 85.813, "mean_coordination": 6.094, "mean_bond_length_angstrom": 2.15, "formation_energy_ev_per_atom": -3.176, "static_dielectric_constant": 17.514, "refractive_index": 2.043, "tauc_gap_ev": 4.892, "bulk_modulus_gpa": 72.207, "shear_modulus_gpa": 32.956, "electronic_dielectric_constant": 4.02, "hse06_gap_between_levels_at_gamma_ev": 4.757, "failures": [], "structure_from_the_learned_potential": {"cubic_cell_side_angstrom": 11.475, "positions_angstrom": {"Ba": [[2.674, 5.3, 5.662], [2.728, 1.531, 8.419], [4.91, 2.443, 0.807], [8.704, 2.986, 3.568], [0.497, 5.101, 9.108]], "Hf": [[1.903, 10.545, 5.497], [5.74, 3.617, 6.567], [7.088, 10.158, 6.772]], "O": [[5.306, 0.938, 9.874], [5.663, 8.786, 11.417], [6.813, 6.525, 4.207], [3.23, 6.992, 0.361], [2.841, 6.935, 8.357], [10.225, 6.965, 8.816], [4.169, 7.034, 4.211], [1.909, 8.876, 1.496], [10.366, 3.912, 5.806], [6.585, 2.323, 5.095], [3.889, 1.802, 3.686], [9.082, 0.206, 2.83], [4.507, 4.707, 7.878], [3.72, 10.685, 9.003], [5.556, 6.962, 7.125], [2.402, 1.897, 1.583], [8.358, 0.27, 7.671], [9.076, 6.774, 5.983], [1.265, 6.399, 2.564], [10.364, 9.82, 7.8], [6.614, 10.445, 8.931], [1.52, 11.335, 3.511], [3.912, 10.817, 4.888], [11.142, 7.476, 4.428], [8.087, 1.536, 10.265], [6.224, 0.189, 3.419], [8.593, 10.471, 5.561], [3.63, 4.929, 2.401], [5.45, 6.91, 1.64], [8.729, 8.915, 10.282], [3.5, 10.016, 11.458], [6.044, 11.197, 0.484], [7.774, 8.279, 7.487], [11.302, 10.466, 5.301], [7.497, 1.827, 1.472], [10.499, 5.104, 3.502], [1.22, 2.647, 10.331], [8.229, 9.718, 1.478], [11.046, 1.267, 7.389], [8.107, 6.936, 0.407], [9.68, 3.896, 9.703], [7.167, 4.165, 11.146], [1.741, 10.429, 7.482], [10.313, 2.057, 0.307], [4.646, 8.515, 9.112], [10.36, 7.307, 1.716], [4.52, 9.215, 2.761], [1.224, 3.201, 4.374], [4.282, 2.219, 6.283], [5.767, 0.088, 6.575], [0.66, 5.965, 0.118], [9.508, 4.456, 1.05], [7.21, 5.029, 6.483], [0.835, 3.922, 1.43], [0.442, 6.049, 6.52], [2.083, 8.821, 4.23], [6.44, 4.688, 2.06], [5.581, 6.136, 10.313], [1.615, 8.944, 9.752], [1.346, 3.449, 7.203], [5.052, 4.528, 4.787], [10.972, 9.299, 0.02], [1.697, 1.12, 5.641], [6.657, 2.616, 8.043], [6.094, 8.884, 5.418], [3.353, 8.79, 6.394], [3.228, 4.301, 11.165], [0.016, 1.503, 2.585], [11.024, 9.7, 2.689], [10.262, 1.208, 5.013], [1.081, 0.142, 11.462]], "Ta": [[10.984, 5.422, 1.664], [2.406, 5.344, 0.898], [10.816, 11.435, 3.485], [9.331, 8.456, 8.587], [0.734, 8.178, 3.083], [5.17, 1.07, 4.997], [10.011, 11.322, 6.592], [1.316, 9.781, 11.41], [0.725, 2.063, 0.478], [0.261, 2.547, 6.052], [10.565, 5.854, 5.35], [5.231, 5.608, 3.28], [5.195, 10.324, 10.273], [4.341, 8.877, 4.668], [7.157, 6.794, 6.004], [4.637, 6.463, 8.66], [2.005, 1.707, 3.455], [6.975, 1.041, 8.909], [2.891, 9.089, 8.296], [7.295, 0.042, 1.909], [6.631, 5.842, 0.407], [9.296, 8.525, 0.625], [8.887, 3.15, 11.076], [4.18, 8.481, 1.057]]}}, "structure_relaxed_by_dft": {"cubic_cell_side_angstrom": 11.423, "positions_angstrom": {"Ba": [[2.657, 5.31, 5.659], [2.673, 1.511, 8.384], [4.892, 2.454, 0.795], [8.663, 2.992, 3.564], [0.461, 5.074, 9.068]], "Hf": [[1.892, 10.484, 5.455], [5.725, 3.622, 6.558], [7.074, 10.1, 6.709]], "O": [[5.272, 0.926, 9.798], [5.654, 8.753, 11.345], [6.805, 6.491, 4.159], [3.221, 6.953, 0.328], [2.8, 6.893, 8.301], [10.066, 6.87, 8.856], [4.145, 7.002, 4.159], [1.919, 8.826, 1.492], [10.302, 3.92, 5.819], [6.557, 2.341, 5.075], [3.884, 1.839, 3.662], [9.035, 0.244, 2.813], [4.476, 4.666, 7.866], [3.688, 10.621, 8.919], [5.497, 6.901, 7.063], [2.4, 1.865, 1.56], [8.371, 0.244, 7.648], [9.037, 6.84, 5.989], [1.283, 6.354, 2.569], [10.337, 9.721, 7.797], [6.592, 10.375, 8.859], [1.504, 11.273, 3.478], [3.905, 10.793, 4.88], [11.097, 7.47, 4.428], [8.052, 1.469, 10.208], [6.19, 0.219, 3.404], [8.6, 10.419, 5.522], [3.622, 4.874, 2.37], [5.43, 6.875, 1.623], [8.666, 8.93, 10.289], [3.476, 9.962, 11.371], [6.001, 11.157, 0.47], [7.679, 8.244, 7.5], [11.257, 10.39, 5.264], [7.491, 1.848, 1.424], [10.452, 5.102, 3.517], [1.182, 2.66, 10.266], [8.154, 9.674, 1.527], [11.054, 1.247, 7.38], [8.129, 6.897, 0.419], [9.633, 3.831, 9.69], [7.123, 4.121, 11.089], [1.694, 10.372, 7.432], [10.254, 1.982, 0.336], [4.615, 8.46, 9.052], [10.364, 7.276, 1.737], [4.522, 9.211, 2.733], [1.201, 3.22, 4.354], [4.251, 2.227, 6.277], [5.787, 0.128, 6.571], [0.649, 5.931, 0.116], [9.447, 4.396, 1.09], [7.218, 5.01, 6.438], [0.831, 3.889, 1.436], [0.428, 6.064, 6.533], [2.092, 8.788, 4.178], [6.441, 4.658, 2.062], [5.595, 6.125, 10.263], [1.58, 8.872, 9.697], [1.35, 3.455, 7.16], [5.019, 4.526, 4.79], [10.928, 9.245, 0.009], [1.699, 1.128, 5.572], [6.7, 2.634, 7.992], [6.081, 8.837, 5.368], [3.332, 8.743, 6.341], [3.225, 4.289, 11.073], [0.021, 1.519, 2.59], [10.942, 9.662, 2.637], [10.234, 1.202, 5.018], [1.079, 0.145, 11.375]], "Ta": [[10.93, 5.374, 1.675], [2.397, 5.309, 0.884], [10.758, 11.39, 3.484], [9.245, 8.403, 8.599], [0.713, 8.134, 3.04], [5.136, 1.088, 4.984], [10.014, 11.235, 6.615], [1.325, 9.731, 11.346], [0.722, 2.041, 0.469], [0.245, 2.552, 6.018], [10.499, 5.87, 5.358], [5.22, 5.579, 3.267], [5.168, 10.278, 10.193], [4.319, 8.843, 4.618], [7.116, 6.782, 5.974], [4.604, 6.429, 8.638], [1.994, 1.71, 3.447], [6.943, 1.026, 8.824], [2.846, 9.024, 8.239], [7.257, 0.059, 1.892], [6.636, 5.809, 0.408], [9.262, 8.509, 0.669], [8.82, 3.076, 11.058], [4.172, 8.439, 1.039]]}}, "run_times": ["melt and quench on the learned potential PET-MAD-S 1.6 (with VASP's single points, to correct its pressure), 6 runs (102 to 103 atoms): 7,600 to 17,518 s each on 4 vCPUs (AMD EPYC).", "r²SCAN+rVV10 relaxation in VASP, 6 runs (102 to 103 atoms): 505 to 1,487 s each on 16 vCPUs (Intel Xeon).", "r²SCAN response to a field in VASP, 4 runs (102 to 103 atoms): 2,465 to 3,324 s each on 16 vCPUs (AMD EPYC, Intel Xeon).", "r²SCAN+rVV10 force constants in VASP, 4 runs (102 to 103 atoms): 649 to 1,042 s each on 16 vCPUs (AMD EPYC, Intel Xeon).", "r²SCAN+rVV10 elastic constants in VASP, 6 runs (102 to 103 atoms): 1,396 to 2,031 s each on 16 vCPUs (AMD EPYC, Intel Xeon).", "HSE06 levels in VASP, 4 runs (102 to 103 atoms): 281 to 562 s each on 16 vCPUs (AMD EPYC, Intel Xeon).", "r²SCAN optical spectrum in VASP, 4 runs (102 to 103 atoms): 782 to 1,132 s each on 16 vCPUs (AMD EPYC, Intel Xeon)."]}